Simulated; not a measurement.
{"formula": "HgMn(SeCN)4", "space_group": "I-4", "property": "electric field gradients and quadrupole couplings", "method": {"name": "r²SCAN", "program": "dft", "known_error": "These runs use the DFT code's usual PAW data, as the ground state did."}, "notes": ["The gradients are for atoms at rest. Vzz is the tensor's principal value of largest size. A coupling is the size of eQVzz/h, for the isotope's tabulated quadrupole moment Q (Stone, IAEA, INDC(NDS)-0833, 2021).", "Spin–orbit coupling is left out, which can move the gradients at and beside Hg. In our tests it moved some heavy elements' by next to nothing, and Bi's in Bi₂Se₃ by over half.", "We haven't compared a gradient at Hg with measurement, so the known error doesn't cover it.", "The gradients are those of the magnetic state, whose order, uneven filling of the orbitals or slight distortion can give a site a gradient or an asymmetry that the structure's symmetry forbids. Where it makes a site's atoms differ, the largest is given. An NQR line leaves out the hyperfine field of that order, which would split it.", "The remaining notes are on the crystal's structure and ground state.", "r²SCAN can choose the wrong magnetic order, or give one to a crystal that really has none."], "caution": "The crystal's structure or ground state is in some doubt; see the notes after the results.", "structure": {"cell": {"a": 11.47, "c": 4.817}, "sites": [["Hg", "2a", 0, 0, 0], ["Mn", "2c", 0, 0.5, 0.25], ["C", "8g", 0.0728, 0.2792, 0.885], ["N", "8g", 0.0448, 0.361, 0.0123], ["Se", "8g", 0.1184, 0.1555, 0.6852]], "relaxed_in": "r²SCAN", "starting_structure": "a measured one from the Crystallography Open Database"}, "values": {"sites": {"Hg": {"Vzz_1e21_V_per_m2": 4.0, "asymmetry": 0.0, "Vzz_axis": "along c", "isotope": "201Hg", "quadrupole_coupling_size_MHz": 37.4, "highest_NQR_line_MHz": 18.7}, "Mn": {"Vzz_1e21_V_per_m2": 0.59, "asymmetry": 0.0, "isotope": "55Mn", "quadrupole_coupling_size_MHz": 4.69, "highest_NQR_line_MHz": 1.41}, "C": {"Vzz_1e21_V_per_m2": -3.81, "asymmetry": 0.01}, "N": {"Vzz_1e21_V_per_m2": -3.98, "asymmetry": 0.41, "isotope": "14N", "quadrupole_coupling_size_MHz": 1.97, "highest_NQR_line_MHz": 1.68}, "Se": {"Vzz_1e21_V_per_m2": 52.2, "asymmetry": 0.65}}}, "ground_state": {"method": "r²SCAN", "program": "dft", "energy_above_hull_meV_per_atom": 329, "magnetic_order": "antiferromagnetic"}, "notes_on_the_results": {"notes": ["The remaining notes are on the crystal's structure and ground state.", "Its volume ends 5% larger than in the measured structure from which it began, which is beyond the usual error.", "Without a U, the gap in r²SCAN of a compound with moments on an open d shell can be several times too narrow."]}, "run_times": {"this_property": ["r²SCAN single point with electric field gradients (28 atoms, 80 k-points, spin-polarised): 2.6 min on 16 vCPUs (Intel Xeon)."]}}